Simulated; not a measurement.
{"formula": "InGaN2", "space_group": "I-42d", "property": "vacancy", "of": {"defect": "N vacancy", "charge": 0}, "method": {"name": "r²SCAN supercell, relaxed in a fixed cell", "program": "dft", "known_error": "In 25 pure metals the vacancy's energy was 0.3 eV from the measured one on average and up to 1.1 eV off, and five vacancies other than O's in compounds with a gap were 0.2 to 1.1 eV too low; no alloy or metallic compound was checked, and of magnetic compounds only two oxides, whose O vacancies were 0.3 and 0.9 eV too high."}, "notes": ["It is in a supercell of 80 atoms that repeats every 10.5 Å.", "In the compound the chemical potential of N is at most its element's, and wherever it is lower, the vacancy costs less by as much.", "This functional tends to spread electrons that may really be localised, with a distortion and a deep level, and no starting structure was made to localise one.", "Only the neutral defect was calculated, though in a crystal with a gap a charged one may cost less."], "caution": "Some of these results are doubtful; see the notes after them.", "values": {"formation_energy_with_its_atom_put_in_its_element_eV": 1.51, "the_same_with_no_atom_moved_eV": 1.83, "element_as": "N₂ molecules", "change_of_net_moment_muB": null}, "structure": {"cell": {"a": 4.771, "c": 9.364}, "sites": [["In", "4a", 0, 0, 0], ["Ga", "4b", 0, 0, 0.5], ["N", "8d", 0.2863, 0.25, 0.125]], "relaxed_in": "r²SCAN", "starting_structure": "a calculated one from the Alexandria database"}, "ground_state": {"method": "r²SCAN", "program": "dft", "energy_above_hull_meV_per_atom": 33, "magnetic_order": "none"}, "notes_on_the_results": {"notes": ["Relaxing moves the nearest atoms: 2 Ga by 0.19 Å outwards on average; 2 In by 0.17 Å inwards on average.", "It has no moment in this cell, where both spins share an odd number of electrons equally, though a lone vacancy would have at least one unpaired. The crystal's gap in r²SCAN is 0.77 eV, and the vacancy leaves 1.0 electrons in the conduction band or near it. Electrons or holes crowd the band of so small a cell, and an estimate of that, 0.99 eV, has been taken off the energy. Even so, the vacancy's energy can lie 0.5 eV from a lone one's.", "A learned potential (PET-OMat) gave DFT its first guess, and found no other low minimum by pushing the atoms around this vacancy.", "The remaining notes are on the crystal's structure and ground state.", "At its size, the gap in r²SCAN is typically 20 to 40% too narrow, by our tests, and can be under half the real one."]}, "run_times": {"this_property": ["The learned potential PET-OMat, relaxations of a supercell with a vacancy (79 atoms, 1 defect position): 32 s on 16 vCPUs (Intel Xeon).", "r²SCAN relaxation in a fixed cell, 2 runs (12 k-points): 58 s (79 atoms, 5 steps) and 61 s (80 atoms, 4 steps) on 16 vCPUs (AMD EPYC).", "r²SCAN single point, 4 runs (79 atoms): from 36 s (12 k-points) to 2.4 min (48 k-points) on 16 vCPUs (AMD EPYC), summing to 5.6 min.", "r²SCAN single point, 2 runs (8 atoms): 14 s (120 k-points) and 35 s (480 k-points) on 4 vCPUs (AMD EPYC).", "Together these used 2.2 vCPU-hours.", "Its runs, timed or not, include those on the perfect crystal, but not any shared ones behind its element's energy."]}}